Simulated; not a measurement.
{"property": "binding energies and charge levels of a defect pair", "host": "rutile GeO₂", "formula": "GeO2", "space_group": "P4_2/mnm", "defect": "As on a site of Ge next to Ga on a site of Ge", "symbol": "As_Ge–Ga_Ge", "method": "The defects' values and the gaps are calculated by DFT, and not measured. The main ones are the hybrid HSE06's, with PBE0's and r²SCAN's beside them where those were obtained. The program is the DFT code, a plane-wave PAW code, at 420 eV, with one mean-value k-point in each supercell. In every functional the cell is held at r²SCAN's lattice, and the host's sites and the distances between them are r²SCAN's. At each charge r²SCAN relaxed many starts in the small cell (sites, bonds made or broken, spins and random moves), and the best of those in the main cell. HSE06 then relaxed the best few at the charges that might be stable, with further starts where a carrier might settle on one atom. PBE0, whose gap is wider, relaxed HSE06's lowest states again. Charged cells have Kumagai and Oba's correction (Phys. Rev. B 89, 195205), by our own code, with the static permittivity. Band edges are the perfect crystal's in the same functional, a hybrid's from a coarse mesh plus r²SCAN's change to a fine one, and they aren't shifted to the measured gap. As a check of the size, r²SCAN's lowest structures were relaxed again in the large cell. There is no spin–orbit coupling, dispersion term or vibrational energy. Each run's spin is collinear and fixed. Open shells with no net spin were tried only on dangling bonds in a covalent crystal, or where some moments had turned over by themselves. Holes on separate anions were mostly tried only with parallel spins, so their net spin is undecided.", "known_error": "Against 60 measured levels of pairs, most of them in Si and none a deep one in an oxide, this method's HSE06 missed by 0.09 eV on average and by at most 0.42, so close levels or spins may be in the wrong order, and 14 of the 60 came out metastable or at or beyond a band's edge. Against 18 measured binding energies HSE06 missed by 0.21 eV on average and by at most 0.74, nearly always binding too strongly. Other functionals' values weren't checked against measurements. Levels in wide-gap oxides and nitrides are probably less sure, since they move with the share of exact exchange. The large cell moved about 95% of r²SCAN's levels and bindings by 0.09 eV or less, though it tends to move a layered host's further. Searching 61 defects again, with three times the random moves, found a lower state in HSE06 for 5 of them, by 0.2 to 0.5 eV, and at 7 of 183 stable charges.", "definitions": "The two parts are nearest neighbours of their kinds of site, and an interstitial lies beside its partner or on an atom beside it. A binding energy is the separate parts' energy less the pair's, so it's positive where they attract. At a fixed charge the parts share it in the cheapest way that their counted states allow, which may leave a hole (h⁺) or an electron (e⁻) to the crystal. At a given Fermi level each has its own stable charge, and electrons come and go at that level. A neutral defect is the lowest of its neutral state and its charged ones with their carriers given to the crystal, at the band's edge or self-trapped. Each charge has the lowest sites, shape and spin that were found for it, so a level may join states on unlike sites. Levels are thermodynamic. Stable charges, structures and unlabelled values are HSE06's. A level at or just beyond an edge is of a localised state, and may lie inside the real gap, above all where HSE06's is too narrow. Another functional's values are for the same charges, from its own valence band, and may lie outside its own gap. They're left out where no such state was obtained in it, or its lowest isn't counted. A state isn't counted if a carrier has over 30% of its weight spread on the far half of the atoms, so shallow, hydrogen-like levels are missing, and such a donor or acceptor shows as charged across the gap. Nor is one in which the host breaks down at an extreme charge, by joining its anions with more holes than the parts bring or by further atoms leaving their sites, though most that have a milder charge's shape do count, as do most pairs with v_O at +2. Such states weren't searched in full. A state's energy is its cell's less the perfect cell's, with its electrons exchanged at the valence band's top and no reservoir for its atoms. Its nearest atoms are in Å from its middle. An atom's moment is the spin in its share of the cell, which can be a neighbour's dangling bond's. A small v is a vacancy.", "notes_with_values_in_HSE06_unless_they_name_another_method": [], "band_gap_eV": {"HSE06": 3.74, "PBE0": 4.47, "r2SCAN": 2.52}, "binding_energies": {"at_fixed_charge": [{"reaction": "As_Ge(+1) + Ga_Ge(-1) → As_Ge–Ga_Ge(0)", "binding_eV": {"HSE06": 0.48, "PBE0": 0.48, "r2SCAN": 0.48, "r2SCAN_in_the_large_cell": 0.46}}], "by_fermi_level_in_HSE06": [{"fermi_level": "the valence band's top", "reaction": "As_Ge(+1) + Ga_Ge(0) + e⁻ → As_Ge–Ga_Ge(0)", "binding_eV": {"HSE06": 0.24}}, {"fermi_level": "mid-gap", "reaction": "As_Ge(+1) + Ga_Ge(-1) → As_Ge–Ga_Ge(0)", "binding_eV": {"HSE06": 0.48}}, {"fermi_level": "the conduction band's bottom", "reaction": "As_Ge(-1) + Ga_Ge(-1) → As_Ge–Ga_Ge(0) + 2 e⁻", "binding_eV": {"HSE06": 0.22}}], "between_neutral_defects_in_HSE06": {"binding_eV": {"HSE06": 3.98}, "with_their_carriers_in_the_crystal": ["As_Ge(+1)"]}, "further_apart_in_r2SCAN": {"charge": 0, "about": "Some pairings beyond nearest neighbours, on the nearest pair's kinds of site, each relaxed once at its spin, with no search. A negative energy means that it's bound more strongly.", "pairings": [{"sites_apart_Å": 4.41, "energy_above_the_nearest_pair_eV": {"r2SCAN": 0.24}}]}}, "stable_charges_in_HSE06": [0], "charge_transition_levels": [], "levels_at_or_just_beyond_an_edge_in_HSE06": [{"transition": "(0/-2)", "above_valence_band_eV": {"HSE06": 4.0, "r2SCAN": 3.07}, "below_conduction_band_in_HSE06_eV": -0.27}], "parts_alone": {"As_Ge": {"stable_charges_in_HSE06": [1, -1], "charge_transition_levels": [{"transition": "(+1/-1)", "above_valence_band_eV": {"HSE06": 3.61, "PBE0": 4.0, "r2SCAN": 2.68, "r2SCAN_in_the_large_cell": 2.64}, "below_conduction_band_in_HSE06_eV": 0.13}], "levels_of_metastable_charges_between": [{"transition": "(0/-1)", "above_valence_band_eV": {"HSE06": 3.42, "PBE0": 3.81, "r2SCAN": 2.59}, "below_conduction_band_in_HSE06_eV": 0.32}]}, "Ga_Ge": {"stable_charges_in_HSE06": [0, -1], "charge_transition_levels": [{"transition": "(0/-1)", "above_valence_band_eV": {"HSE06": 0.23, "PBE0": 0.62}, "below_conduction_band_in_HSE06_eV": 3.51}]}}, "states": [{"method": "HSE06", "charge": 2, "stable_for_fermi_levels_eV": null, "net_spin_μB": 2, "structure": "One As lies on a 6-fold site of Ge, with 6 O at 1.80 to 1.87 Å. One Ga lies on a 6-fold site of Ge, with 6 O at 1.91 to 2.03 Å. Those two atoms are 2.81 Å apart. Its largest moments, in μB, are 0.79 on O and 0.79 on O.", "energy_eV": {"HSE06": -47.087}, "of_which_Kumagai_Oba_correction_eV": 0.492}, {"method": "HSE06", "charge": 1, "stable_for_fermi_levels_eV": null, "net_spin_μB": 1, "structure": "One As lies on a 6-fold site of Ge, with 6 O at 1.80 to 1.87 Å. One Ga lies on a 6-fold site of Ge, with 6 O at 1.90 to 2.05 Å. Those two atoms are 2.85 Å apart. Its largest moments, in μB, are 0.82 on O.", "energy_eV": {"HSE06": -47.56}, "of_which_Kumagai_Oba_correction_eV": 0.128}, {"method": "HSE06", "charge": 0, "stable_for_fermi_levels_eV": [0.0, 3.74], "net_spin_μB": 0, "structure": "One As lies on a 6-fold site of Ge, with 6 O at 1.79 to 1.87 Å. One Ga lies on a 6-fold site of Ge, with 6 O at 1.92 to 1.97 Å. Those two atoms are 2.88 Å apart.", "energy_eV": {"HSE06": -47.586}, "of_which_Kumagai_Oba_correction_eV": 0, "nearest_atoms": ["As 0.00 0.00 1.44", "Ga 0.00 0.00 -1.44", "O -0.85 -0.85 0.12", "O 0.85 0.85 0.12", "O 0.84 0.84 2.85", "O -0.84 -0.84 2.85", "O -1.32 1.32 1.45", "O 1.32 -1.32 1.45", "O -0.87 -0.87 -2.92", "O 0.87 0.87 -2.92", "O -1.39 1.39 -1.42", "O 1.39 -1.39 -1.42"], "next_state_found": {"method": "HSE06", "higher_by_eV": {"HSE06": 0.12}, "net_spin_μB": 0, "structure": "One As lies on a 6-fold site of Ge, with 6 O at 1.81 to 1.88 Å. One Ga lies on a 6-fold site of Ge, with 6 O at 1.93 to 1.98 Å. Those two atoms are 3.43 Å apart."}}, {"method": "HSE06", "charge": -1, "stable_for_fermi_levels_eV": null, "net_spin_μB": 1, "structure": "One Ga lies on a 6-fold site of Ge, with 6 O at 1.92 to 1.97 Å. One As lies on a 6-fold site of Ge, with 6 O at 1.83 to 2.06 Å. Those two atoms are 3.40 Å apart. Its largest moments, in μB, are 0.29 on As, 0.10 on O and 0.10 on O.", "energy_eV": {"HSE06": -43.358}, "of_which_Kumagai_Oba_correction_eV": 0.122}, {"method": "HSE06", "charge": -2, "stable_for_fermi_levels_eV": null, "net_spin_μB": 0, "structure": "One Ga lies on a 6-fold site of Ge, with 6 O at 1.91 to 1.97 Å. One As lies on a 6-fold site of Ge, with 6 O at 1.89 to 2.17 Å. Those two atoms are 3.38 Å apart.", "energy_eV": {"HSE06": -39.576}, "of_which_Kumagai_Oba_correction_eV": 0.525}], "search": {"charges_tried": [-2, -1, 0, 1, 2], "r2SCAN_relaxations_in_the_small_cell": 295, "r2SCAN_relaxations_in_the_main_cell": 11, "HSE06_relaxations": 15}, "host_crystal": {"lattice": "relaxed in r²SCAN", "primitive_cell_Å": ["0.0000 0.0000 2.8698", "4.4105 0.0000 0.0000", "0.0000 4.4105 0.0000"], "atoms_Å": ["Ge 0.0000 0.0000 0.0000", "Ge 2.2052 2.2052 1.4349", "O 1.3496 1.3496 0.0000", "O 3.0609 3.0609 0.0000", "O 0.8556 3.5549 1.4349", "O 3.5549 0.8556 1.4349"], "static_permittivity_in_r2SCAN_xx_yy_zz": [14.1, 14.1, 10.4], "supercells": {"small": {"atoms": 84, "nearest_image_Å": 9.7}, "main": {"atoms": 144, "nearest_image_Å": 12.3, "matrix": [[3, 0, 2], [-3, 2, 0], [-3, 0, 2]], "k_point": [0.23, -0.23, 0.25]}, "large": {"atoms": 360, "nearest_image_Å": 16.4}}}, "run_times": ["search of many r²SCAN relaxations, four at a time, in the small cell, 8 runs (84 atoms): 838 to 2,737 s each on 16 vCPUs (AMD EPYC).", "r²SCAN relaxation, in the main cell, 13 runs: 38 to 156 s each on 8 vCPUs (AMD EPYC).", "HSE06 band edges, in the primitive cell (6 atoms): 9 s on 32 vCPUs (AMD EPYC).", "r²SCAN band edges, in the primitive cell, 2 runs (6 atoms): 5 to 11 s each on 32 vCPUs (AMD EPYC).", "HSE06 relaxation, in the main cell, 16 runs: 5 to 19 s each on one H100.", "r²SCAN relaxation, in the large cell, 2 runs: 5 to 7 s each on one H100.", "PBE0 relaxation, in the main cell, 3 runs: 5 to 10 s each on one H100.", "PBE0 band edges, in the primitive cell (6 atoms): 12 s on 32 vCPUs (AMD EPYC)."]}